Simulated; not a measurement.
{"property": "how strain changes a hop's barrier", "host": "4H-SiC", "formula": "SiC", "defect": "an interstitial Ge", "symbol": "Ge_i", "method": "Plane-wave PAW DFT, in a supercell of 160 sites with one k-point away from Γ, Gaussian smearing of 0.01 eV and no symmetry, at 0 K and without vibrations, dispersion or spin–orbit coupling. The starts are the lowest form and the highest saddle of the lowest path for long-range travel that a search with elastic bands had found in r²SCAN, without strain and with an older build. r²SCAN relaxed the atoms to 0.005 eV/Å without strain, and to 0.01 at each strain of the series. The saddle, to twice those forces, came from a minimum-mode search that tested its curvature and order once but not its ends, and was mostly followed by relaxations across that mode and our own Newton steps along it. HSE06 and PBEsol each moved the atoms again, without strain. Each method has its own lattice and elastic constants, and its cutoff's middle is 450 eV in r²SCAN, 390 eV in HSE06 and 390 eV in PBEsol. Each relaxed cell was searched for lower electronic states. A strained one starts from the unstrained structure and magnetic order, so another form may come lower under strain. Dipoles come from the stress less the perfect supercell's, averaged over the defect's own symmetry.", "known_error": "This kind missed its check against measurements. The main methods missed five measured migration volumes, all small, by 93% of their mean size on average. Only one was in a host with a gap, germanium, where r²SCAN has the right sign but over twice the size. No saddle's anisotropy was checked. A migration volume can depend on the supercell's size, mostly in oxides and Ge. In r²SCAN a larger supercell changed 13 of 77 migration volumes by over 10% and 0.5 Å³, with a median of 19% among those. Ten of them were among the 32 in oxides, and two among the five in Ge.", "definitions": "Strain and stress are positive in tension. The conventional cell's a lies along x and its b in the plane of x and y, and tensors are listed as xx, yy, zz, yz, xz and xy. The elastic dipole is minus the formation energy's slope in the strain, with the atoms' chemical potentials fixed. The relaxation volume is that energy's slope in the pressure, where 1 Å³ is 6.24 meV/GPa. It's the crystal's change of volume at a fixed number of sites. An atom's listed neighbours are only its nearest, and may leave out bonds that are over about a tenth longer. The barrier is the saddle's energy over the lowest form's, which needn't lie beside it, and leaves out the defect's formation. The migration dipole is the saddle's less the mean over the lowest form's orientations, and a positive migration volume means that pressure raises the barrier. Under biaxial strain the crystal is a film on the named plane with a free face, and under uniaxial stress a bar along the named direction with free sides, both by linear elasticity. Slopes are for the printed orientation under each equivalent plane or direction. The series takes at each sign the one that lowers the energy most, as if the defect could turn, and does so for the form and the saddle separately, so it gives the easiest copy of this hop, which needn't be enough for long-range travel. The barrier's slopes hold only while a strain splits the lowest form's orientations by less than kT.", "notes": ["In its lowest form the added Ge has taken a site of C, and the lattice nearby has made room for the C that it ousted.", "Another saddle on the path lay within 0.15 eV of this one, and could become the highest under strain.", "This charge needn't be the stable one at a given Fermi level.", "The series changes the barrier by more than the margin at which the search met another form and another path's top. No such rival was strained, so at the larger strains this needn't be the barrier to travel.", "Without strain, one such path runs only within one plane, or any equivalent one, and the search found none as low that spreads further.", "At a biaxial strain of -2% in r²SCAN, the saddle may have changed its form, as an atom moved 0.28 Å and its energy is 68 meV higher than the stresses account for.", "At a biaxial strain of -1% in r²SCAN, the saddle may have changed its form, as an atom moved 0.27 Å and its energy is 80 meV lower than the stresses account for.", "At a biaxial strain of -1% in r²SCAN, the search took the saddle to another electronic state, 0.01 eV lower."], "host_crystal": {"space_group": "P6_3mc", "a_b_c_Å": {"r²SCAN": [3.078, 3.078, 10.077], "HSE06": [3.073, 3.073, 10.056], "PBEsol": [3.078, 3.078, 10.075]}, "volume_per_atom_Å3": {"r²SCAN": 10.33, "HSE06": 10.28, "PBEsol": 10.33}, "bulk_modulus_GPa": {"r²SCAN": 227, "HSE06": 233, "PBEsol": 222}, "elastic_constants_in_r²SCAN_GPa": {"C11": 524, "C12": 108, "C13": 51, "C33": 573, "C44": 172, "C66": 208}, "band_gap_eV": {"r²SCAN": 2.61, "HSE06": 3.15, "PBEsol": 2.12}, "gap_under_pressure_meV_per_GPa": {"r²SCAN": 2.2, "HSE06": 2.4, "PBEsol": 1.1}}, "lowest_form": {"charge": 0, "net_spin_μB": 0, "structure_in_r²SCAN": {"point_group_within_0.1_Å": "1", "in_words": "One Ge has 1 C at 2.03 Å and 4 Si at 2.17 to 2.31 Å, and lies 0.16 Å from a site of C, which in the perfect crystal has 4 neighbours at a mean 1.89 Å. One C lies between the sites, with 1 C at 1.48 Å, 2 Si at 1.76 to 1.85 Å and 1 Ge at 2.03 Å. One C has 1 C at 1.48 Å and 3 Si at 1.81 to 1.83 Å, and lies 0.54 Å from a site of C, which in the perfect crystal has 4 neighbours at a mean 1.89 Å. The host's other largest moves are Si by 0.51 Å, Si by 0.35 Å, Si by 0.33 Å and Si by 0.32 Å.", "nearest_atoms_Å": ["Ge 1.00 -0.43 -1.35", "C 0.00 -0.26 0.41", "C -0.99 0.69 0.94", "Si 1.26 -0.65 1.57", "Si -0.99 0.65 -0.87", "Si -0.60 2.30 1.67", "Si -2.24 -0.44 1.66", "Si 2.84 0.57 -0.77", "Si 1.04 -2.54 -0.76", "Si 0.94 -0.43 -3.60"]}, "Bader_charges_and_volumes_in_r²SCAN": "Ge -1.28 e and 19.1 Å³; C -1.78 e and 11.8 Å³; C -2.08 e and 12.6 Å³; the perfect host's C -2.89 e and 16.4 Å³; the perfect host's Si +2.89 e and 4.2 Å³", "elastic_dipole_eV": {"r²SCAN": [50.8, 39.4, 18.2, -3.1, 3.8, -10.5], "HSE06": [50.7, 39.3, 18.6, -3.2, 3.8, -10.3], "PBEsol": [47.4, 37.0, 17.8, -3.1, 3.4, -9.6]}, "relaxation_volume_Å3": {"r²SCAN": 25.4, "HSE06": 24.9, "PBEsol": 24.5}}, "saddle": {"charge": 0, "net_spin_μB": 0, "structure_in_r²SCAN": {"point_group_within_0.1_Å": "1", "in_words": "One Ge lies between the sites, with 2 C at 1.88 to 2.01 Å, 1 Si at 2.05 Å, 1 Si at 2.31 Å and 1 Si at 2.47 Å. One Si lies between the sites, with 2 C at 1.75 to 1.86 Å and 1 Ge at 2.05 Å. A site of Si, which in the perfect crystal has 4 neighbours at a mean 1.89 Å, is empty, with 1 C at 2.05 Å and 3 C at 2.24 to 2.37 Å from its middle. The host's other largest moves are C by 0.49 Å, C by 0.40 Å and C by 0.38 Å.", "nearest_atoms_Å": ["Si 0.92 0.21 -0.37", "Ge -0.99 -0.03 0.35", "C 1.95 -1.16 -0.73", "C 0.28 1.91 -0.75", "C -1.89 -1.30 -0.69", "C 0.06 -0.17 2.07", "Si -3.25 -0.21 -0.01", "Si -1.46 2.38 0.02"]}, "Bader_charges_and_volumes_in_r²SCAN": "Ge -0.20 e and 13.9 Å³; Si +2.35 e and 6.4 Å³", "elastic_dipole_eV": {"r²SCAN": [47.3, 27.7, 17.3, 1.6, -1.2, 8.9], "HSE06": [48.7, 27.8, 15.5, 1.7, -0.5, 9.1], "PBEsol": [44.2, 27.2, 14.8, 1.6, -0.8, 7.6]}, "relaxation_volume_Å3": {"r²SCAN": 21.7, "HSE06": 21.1, "PBEsol": 20.7}}, "hop": {"largest_moves_between_its_ends": "Si by (0.8, 0.5, 1.3) Å", "barrier_eV": {"r²SCAN": 1.88, "HSE06": 1.89, "PBEsol": 1.59}, "migration_dipole_eV": {"r²SCAN": [2.2, -17.4, -0.9, 1.6, -1.2, 8.9], "HSE06": [3.7, -17.2, -3.1, 1.7, -0.5, 9.1], "PBEsol": [1.9, -15.0, -2.9, 1.6, -0.8, 7.6]}, "migration_volume_Å3": {"r²SCAN": -3.8, "HSE06": -3.8, "PBEsol": -3.8}, "slopes_of_the_barrier": {"meV_per_%_of_biaxial_strain": {"(0 0 1)": {"r²SCAN": 150, "HSE06": 129, "PBEsol": 124}}, "meV_per_%_of_strain_under_uniaxial_stress": {"[1 0 0]": {"r²SCAN": -58, "HSE06": -76, "PBEsol": -55}, "[1 1 0]": {"r²SCAN": 27, "HSE06": 19, "PBEsol": 20}, "[0 1 0]": {"r²SCAN": 211, "HSE06": 209, "PBEsol": 181}}}, "classical_rates_with_an_assumed_prefactor_of_1e13_per_s": {"at_400_°C": {"log10_of_hops_per_s": {"r²SCAN": -1.1, "HSE06": -1.2, "PBEsol": 1.1}, "factor_at_1_GPa_of_pressure": {"r²SCAN": 1.5, "HSE06": 1.5, "PBEsol": 1.5}, "range_of_the_methods_in_decades": 2.3}, "at_1000_°C": {"log10_of_hops_per_s": {"r²SCAN": 5.5, "HSE06": 5.5, "PBEsol": 6.7}, "factor_at_1_GPa_of_pressure": {"r²SCAN": 1.2, "HSE06": 1.2, "PBEsol": 1.2}, "range_of_the_methods_in_decades": 1.2}}}, "agreement_of_the_methods": "Each of the defect's volumes and slopes has 3 methods. Of the 7 that aren't close to zero, they agree on every sign, and their range is a median 14% of the largest size.", "series_in_r²SCAN": {"hydrostatic_pressure": {"volume_change_%": [-1.5, 0.0, 1.5], "pressure_GPa": [3.51, 0.0, -3.3], "lowest_form": {"change_in_formation_energy_meV": [547, 0, -533], "mean_distance_from_Ge_to_its_1_nearest_C_Å": [2.015, 2.027, 2.039]}, "saddle": {"change_in_formation_energy_meV": [465, 0, -454], "mean_distance_from_Ge_to_its_2_nearest_C_Å": [1.937, 1.948, 1.958]}, "barrier_eV": [1.802, 1.884, 1.962]}, "biaxial_strain_on_(0 0 1)": {"strain_%": [-2.0, -1.0, 0.0, 1.0, 2.0], "stress_GPa": [-13.58, -6.51, 0.0, 5.98, 11.45], "volume_change_per_unit_strain": 1.82, "lowest_form": {"change_in_formation_energy_meV": [1773, 879, 0, -858, -1691], "mean_distance_from_Ge_to_its_1_nearest_C_Å": [2.018, 2.022, 2.027, 2.031, 2.034]}, "saddle": {"change_in_formation_energy_meV": [1176, 539, 0, -716, -1422], "mean_distance_from_Ge_to_its_2_nearest_C_Å": [1.929, 1.913, 1.948, 1.955, 1.962]}, "barrier_eV": [1.287, 1.544, 1.884, 2.026, 2.154]}, "uniaxial_stress_along_[1 0 0]_unless_another_is_named": {"strain_%": [-1.0, 0.0, 1.0], "stress_GPa": [-5.12, 0.0, 4.86], "volume_change_per_unit_strain": 0.73, "lowest_form": {"direction": ["[1 1 0]", null, "[0 1 0]"], "change_in_formation_energy_meV": [201, 0, -422], "mean_distance_from_Ge_to_its_1_nearest_C_Å": [2.018, 2.027, 2.021]}, "saddle": {"direction": ["[0 1 0]", null, "[1 0 0]"], "change_in_formation_energy_meV": [132, 0, -408], "mean_distance_from_Ge_to_its_2_nearest_C_Å": [1.945, 1.948, 1.95]}, "barrier_eV": [1.814, 1.884, 1.897]}}, "run_times": ["r²SCAN relaxation and search for lower states of the perfect supercell, in the DFT code (160 atoms): 68 s on 8 vCPUs (AMD EPYC).", "r²SCAN relaxation and search for lower states, in the DFT code (161 atoms): 123 s on 8 vCPUs (AMD EPYC).", "r²SCAN relaxations and searches for lower states under strain of the perfect supercell, in the DFT code, 5 runs (160 atoms): 83 to 167 s each on 8 vCPUs (AMD EPYC).", "r²SCAN relaxations and searches for lower states under strain, in the DFT code (161 atoms): 479 s on 8 vCPUs (AMD EPYC).", "r²SCAN saddle search and search for lower states, in the DFT code (161 atoms): 458 s on 8 vCPUs (AMD EPYC).", "r²SCAN saddle searches and searches for lower states under strain, in the DFT code (161 atoms): 2,882 s on 8 vCPUs (AMD EPYC).", "HSE06 relaxation and search for lower states of the perfect supercell, in the DFT code (160 atoms): 23 s on one H100.", "HSE06 relaxation and search for lower states, in the DFT code (161 atoms): 33 s on one H100.", "HSE06 saddle search and search for lower states, in the DFT code (161 atoms): 23 s on one H200.", "PBEsol relaxation and search for lower states of the perfect supercell, in the DFT code (160 atoms): 33 s on 8 vCPUs (AMD EPYC).", "PBEsol relaxation and search for lower states, in the DFT code (161 atoms): 61 s on 8 vCPUs (Intel Xeon).", "PBEsol saddle search and search for lower states, in the DFT code (161 atoms): 89 s on 8 vCPUs (AMD EPYC)."]}